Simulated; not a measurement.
{"formula": "FeTi2S4", "space_group": "C2/m", "property": "magnetocrystalline anisotropy and orbital moments", "method": {"name": "r²SCAN with spin–orbit coupling, in the projected form, by second variation, summed by tetrahedra", "program": "dft", "known_error": "On 20 ferromagnetic metals in our tests, given their measured structures and orders, it had the measured easy direction for 16 and the anisotropy constant within a factor of two for 10, but another order can reverse its sign. r²SCAN has no unique form for spins that can tilt. On 60 random magnets with small cells, in the DFT code but with smearing, older PAW data and coarser k-meshes, the spin–orbit part in its multicollinear form, which we trust less, differed from the projected form's by a median of 21%, and had the other sign for 6. In the projected form, second variation came within 10% of self-consistent runs for 56 of the 58 of those that had both."}, "notes": ["The anisotropy field is 2K/M, the magnetic hardness is √(K/μ₀M²), and the bound on the energy product is for a coercivity as large as that field.", "The anisotropy is for 0 K, and includes the dipolar energy. We haven't tested the orbital moments against measurements.", "An element's sites are numbered as they come in the structure.", "The remaining notes are on the crystal's structure and ground state.", "Without a U, r²SCAN can turn an insulating sulfide or selenide with moments into a metal, as r²SCAN did GaV₄S₈ in our tests, though most such metals had no gap in HSE06 either.", "r²SCAN can give a metal moments that are too large, or that the real one lacks, and can choose the wrong order.", "r²SCAN puts the magnetic metals Cr, Fe and Co too low in energy beside many of their compounds, so this crystal's energy above the hull may be too high."], "values": {"anisotropy_constant_MJ_per_m3": 0.61, "anisotropy_energy_meV_per_magnetic_atom": 0.45, "easy_axis": "[0.40 0 1]", "hard_axis": "[2 0 −3]", "direction_is_clear_of_the_k_point_error": true, "anisotropy_field_T": 7.3, "magnetic_hardness_parameter": 4.18, "bound_on_the_energy_product_kJ_per_m3": 9, "spin_magnetisation_T": 0.21, "orbital_moments_μB": {"spins along [0.40 0 1]": {"Fe": 0.071, "Ti": -0.012}, "spins along b": {"Fe": 0.053, "Ti": -0.013}}}, "structure": {"cell": {"a": 12.98, "b": 3.441, "c": 5.982, "beta": 117.47}, "sites": [["Fe", "2a", 0, 0, 0], ["Ti", "4i", 0.2553, 0, 0.2391], ["S", "4i", 0.1208, 0, 0.7926], ["S", "4i", 0.3706, 0, 0.7071]], "relaxed_in": "r²SCAN", "starting_structure": "a calculated one from the Materials Project"}, "ground_state": {"method": "r²SCAN", "program": "dft", "energy_above_hull_meV_per_atom": 2, "magnetic_order": "ferrimagnetic"}, "notes_on_the_results": {"notes": ["Spin–orbit coupling is added to the collinear state by second variation. In r²SCAN the spin moments within atomic spheres are Fe 3.06, Ti −0.46, S1 0.04, S2 0.06 μB. The magnetic atoms are taken to be those of Fe.", "The easiest direction is [0.40 0 1]. Spins along b cost 0.45 meV per magnetic atom more, and along [2 0 −3], the hardest, 0.64. The barrier between the first two is K = 0.61 MJ/m³.", "In meV per magnetic atom, the energy along b less that along [0.40 0 1] is made of +0.50 from spin–orbit coupling in second variation with smearing, +0.00 from removing the smearing and −0.05 from the dipolar fields between the atoms (without a sample's shape). Half the change in each element's spin–orbit energy is Fe +0.51, Ti +0.01, S −0.02. That splits what two elements cause together equally between them, and would add up to the first part if second order were exact.", "Orbital moments are means over a site's atoms, projected on orthogonalised (Löwdin) atomic orbitals, in second variation, and positive where parallel to the atom's spin.", "The dipolar part is summed over the spin density of the run without spin–orbit coupling. It leaves out each atom's field on itself, taking an atom to be all the points that lie nearest to it.", "In its projected form, r²SCAN sees the spin density only along the direction that is being tested, so a tilt of the spins away from that direction has no exchange field.", "The finest k-mesh has 3,072 points. The directions' energies are summed on it by tetrahedra, which have no smearing but converge more slowly with the k-mesh. The density, the spin and orbital moments and the elements' shares have a Gaussian smearing of 0.1 eV. The PAW data and the cutoff, of 561 eV, are the defaults of the DFT code."]}, "run_times": {"this_property": ["r²SCAN single point (7 atoms, 384 k-points, spin-polarised): 32 s on 4 vCPUs (Intel Xeon).", "NumPy and SciPy, dipolar sum over the spin density: 4 s on 4 vCPUs (Intel Xeon).", "r²SCAN single point with force-theorem magnetic anisotropy, continued from the converged state, 2 runs (7 atoms, 384 k-points, spin-polarised): 81 s and 4.5 min (3,072-point k-mesh for the non-self-consistent bands) on 4 vCPUs (Intel Xeon).", "Together these used 26 vCPU-minutes."]}}